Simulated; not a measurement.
{"formula": "Zr8Si", "space_group": "I4/mmm", "property": "surface energy and work function", "of": {"face": "(1 0 1)", "termination": "half a plane of Zr2Si, with 3 Zr at 1.32 Å beneath it as cut"}, "method": {"name": "r²SCAN on a slab", "program": "dft", "known_error": "In our r²SCAN tests, work functions were 0.2 eV too low on average and up to 0.7 (37 faces of 16 crystals), and five elements' mean surface energies within 21% of measurement; compounds' are untested."}, "notes": ["The surface stress is rough: in our test on one face of a metal, it went from 0.8 to 1.9 N/m with the mesh and the thickness.", "The cut leaves half of one plane on each side, and a face that ends in a whole plane can have very different values.", "The cut breaks 31.9 Zr–Zr (3.08 to 3.29 Å) and 10.0 Zr–Si (3.02 to 3.14 Å) bonds per nm², for the two new faces together.", "The slab is bare and stoichiometric. A learned potential (PET-OMat) chose its cut and starting positions, from which r²SCAN relaxed it, with its middle held. A reconstruction may have been missed, and no other thickness was tried."], "values": {"surface_energy_J_per_m2": 1.8, "work_function_eV": 3.76, "tensile_surface_stress_averaged_over_directions_N_per_m": 1.4, "outer_atoms_move_out_from_slab_middle_A": {"Zr": -0.2, "Si": -0.33}}, "structure": {"cell": {"a": 9.577, "c": 4.268}, "sites": [["Zr", "8h", 0.3422, 0.3422, 0], ["Zr", "8i", 0.3279, 0, 0], ["Si", "2a", 0, 0, 0]], "relaxed_in": "r²SCAN", "starting_structure": "a calculated one from the Alexandria database", "slab": {"atoms": 54, "thickness_A": 11.7, "surface_cell": {"a": 9.58, "b": 10.49, "gamma": 90.0}}}, "ground_state": {"method": "r²SCAN", "program": "dft", "energy_above_hull_meV_per_atom": 140, "magnetic_order": "none"}, "notes_on_the_results": {"notes": ["Another cut of this face gives 1.77 J/m², as the mean of its two sides.", "Another cut of this face gives 1.8 J/m², as the mean of its two sides."]}, "run_times": {"this_property": ["The learned potential PET-OMat, first guess at the structure, which DFT may not use (9 atoms): 7 s on 4 vCPUs (AMD EPYC).", "The learned potential PET-OMat, screening and relaxations of candidate slabs, 3 runs (at most 112 atoms): from 37 s (1 face) to 4.6 min (12 faces) on 16 vCPUs (AMD EPYC), summing to 6.0 min.", "r²SCAN relaxation in a fixed cell, 2 runs (18 atoms, 81 k-points, cell with vacuum): 1.8 min (5 steps) and 3.3 min (6 steps) on 4 vCPUs (Intel Xeon 6975P-C).", "r²SCAN relaxation in a fixed cell, 4 runs (cell with vacuum): from 44 s (27 atoms, 36 k-points, 8 steps) to 4.4 min (54 atoms, 16 k-points, 6 steps) on 16 vCPUs (Intel Xeon), summing to 9.0 min.", "r²SCAN single point, 5 runs: from 72 s (9 atoms, 1,040 k-points) to 2.9 min (18 atoms, 104 k-points, cell with vacuum) on 4 vCPUs, summing to 9.4 min.", "r²SCAN single point, 5 runs: from 50 s (27 atoms, 78 k-points, cell with vacuum) to 2.6 min (54 atoms, 36 k-points, cell with vacuum) on 16 vCPUs (Intel Xeon), summing to 7.1 min.", "Together these used 6.9 vCPU-hours.", "These runs were for 6 cuts of its faces together."]}}